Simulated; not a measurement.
{"formula": "YHfPd2", "space_group": "R-3m", "property": "Bader charges", "method": {"name": "r²SCAN, with Bader's analysis of the density", "program": "our DFT code", "known_error": "In our tests on over 100 crystals, our DFT code's and VASP's mean charges of an element differed by 0.01 e in the median, and by about 0.3 e at most, in perchlorates, where our DFT code's match a calculation with all the electrons."}, "notes": ["A Bader charge is not an oxidation state: in a salt it's usually smaller, and in an alloy it also counts how the atoms share the space.", "Our own script averages the atoms' charges, and gives any maximum of the density on a bond between two like atoms of a non-metal or metalloid to those atoms.", "Electrons between the atoms, as in an electride, count as an atom's unless the density has a maximum there.", "The values leave out spin–orbit coupling."], "structure": {"cell": {"a": 4.597, "c": 13.57}, "sites": [["Y", "3a", 0, 0, 0], ["Hf", "3b", 0, 0, 0.5], ["Pd", "6c", 0, 0, 0.2177]], "relaxed_in": "r²SCAN", "starting_structure": "a calculated one from the Alexandria database"}, "values": {"mean_charges_e": {"Y": 1.71, "Hf": 1.47, "Pd": -1.59}, "mean_basin_volumes_Å3": {"Y": 15.5, "Hf": 16.5, "Pd": 25.4}}, "ground_state": {"method": "r²SCAN", "program": "our DFT code", "energy_above_hull_meV_per_atom": 96, "magnetic_order": "none"}, "run_times": {"this_property": ["Our DFT code, r²SCAN single point with Bader charges (4 atoms, 2,700 k-points): 30 s on 4 vCPUs (Intel Xeon)."]}}